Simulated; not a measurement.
{"formula": "MgFe4(PO4)4", "space_group": "P1", "property": "relaxed structure and formation energy", "method": {"name": "r²SCAN+U (U = 2.5 eV on Fe)", "program": "dft", "known_error": "On oxides and halides with a U in our tests, it missed measured formation enthalpies by 0.03 eV per atom and volumes by 1% on average. Its competing phases and elements may have used any of our builds. Put on one zero, their energies agreed within 0.13 meV per atom in nine of ten, but about one magnetic run in fifty ended in another state."}, "notes": ["The hull is built from a list of measured and predicted phases of these elements, in the same method. Most of those were relaxed by a learned potential and then loosely by DFT, which in a few left the potential's cell as it was.", "The energies of the metals with a U, and of O₂, F₂ and Cl₂, each have a shift that is fitted to measured formation enthalpies.", "A label such as Fe1 counts that element's sites, in the structure's order.", "The formation energy is relative to hcp Mg, Fe's fitted energy, black P (measured enthalpies usually start from red P or else from white P, which lies higher) and O₂'s fitted energy.", "Its gap is called direct or indirect in the zone of the magnetic cell, which is twice as large as the crystal's primitive cell and folds its bands.", "In our tests on oxides, the gap in r²SCAN with a U missed measured ones by 0.5 eV on average, and was about as often too wide as too narrow.", "r²SCAN+U can choose the wrong magnetic order, or give one to a crystal that really has none."], "caution": "Some of these results are doubtful; see the notes after them.", "values": {"formation_energy_eV_per_atom": -2.229, "energy_above_hull_meV_per_atom": 96, "band_gap_eV": 1.22, "gap_is_direct": true, "least_direct_gap_eV": 1.22, "density_g_per_cm3": 2.78, "volume_Å3_per_atom": 14.98, "magnetic_order": "antiferromagnetic", "kind_of_order_is_decided_in_this_method": true, "net_moment_μB_per_formula_unit": 0.0, "dimensions_of_bonding": 3, "is_polar": true, "nearest_neighbours_Å": {"P–O": 1.5, "Fe–O": 1.87, "Mg–O": 1.94}, "neighbours": {"Mg": "4 O (1 at 1.94, 1 at 1.95 and 2 at 1.99 Å) [MgO₄, with angles of 86 to 119°]", "Fe1 and Fe2": "5 O at 1.87 to 2.25 Å", "Fe3": "4 O at 1.91 to 2.07 Å [FeO₄, with angles of 81 to 122°]", "Fe4": "4 O at 1.89 to 2.25 Å [FeO₄, with angles of 85 to 122°]", "P1, P2, P3 and P4": "4 O at 1.50 to 1.58 Å", "O1, O5, O7, O8, O9, O10, O12, O13, O15 and O16": "1 P at 1.50 to 1.55 Å and 1 Fe at 1.87 to 1.96 Å (P–O–Fe 97 to 161°)", "O2 and O6": "1 P at 1.57 to 1.58 Å and 2 Fe at 1.99 to 2.12 Å", "O3, O4, O11 and O14": "1 P at 1.55 to 1.57 Å, 1 Mg at 1.94 to 1.99 Å and 1 Fe at 2.04 to 2.25 Å"}, "shortest_distances_of_other_pairs_Å": {"Mg–Fe": 3.0, "Fe–Fe": 3.48}, "lowest_mixture_of_other_formulas": [{"formula": "Fe7(PO4)6", "space_group": "P-1", "share_of_atoms": 0.74, "formation_energy_eV_per_atom": -2.199, "structure_is_from": "the Materials Project"}, {"formula": "Mg3(PO4)2", "space_group": "P2_1/c", "share_of_atoms": 0.173, "formation_energy_eV_per_atom": -2.946, "structure_is_from": "the Materials Project"}, {"formula": "Fe3(PO4)2", "space_group": "P2_1/c", "share_of_atoms": 0.087, "formation_energy_eV_per_atom": -2.156, "structure_is_from": "the Materials Project"}], "energy_above_that_mixture_meV_per_atom": 96}, "structure": {"cell": {"a": 5.168, "b": 8.398, "c": 9.024, "alpha": 88.54, "beta": 86.82, "gamma": 73.25}, "sites": [["Mg", "1a", 0.0028, -0.0022, 0.0015], ["Fe", "1a", 0.0138, 0.6041, 0.8206], ["Fe", "1a", 0.4939, 0.6825, 0.3313], ["Fe", "1a", 0.5425, 0.2407, 0.8545], ["Fe", "1a", 0.8989, 0.0934, 0.3802], ["P", "1a", 0.0469, 0.6963, 0.4932], ["P", "1a", 0.0799, 0.2228, 0.6957], ["P", "1a", 0.436, 0.6202, 0.9959], ["P", "1a", 0.4613, 0.0435, 0.1842], ["O", "1a", 0.0064, 0.7475, 0.6579], ["O", "1a", 0.1088, 0.8415, 0.3977], ["O", "1a", 0.1507, 0.0892, 0.1685], ["O", "1a", 0.1726, 0.7607, 0.97], ["O", "1a", 0.3098, 0.557, 0.4646], ["O", "1a", 0.3771, 0.4793, 0.9027], ["O", "1a", 0.3862, 0.1541, 0.6995], ["O", "1a", 0.4713, 0.5604, 0.1553], ["O", "1a", 0.5365, 0.1387, 0.3075], ["O", "1a", 0.571, 0.8557, 0.2105], ["O", "1a", 0.6019, 0.0784, 0.0346], ["O", "1a", 0.6806, 0.6673, 0.9296], ["O", "1a", 0.7992, 0.652, 0.4458], ["O", "1a", 0.9505, 0.1386, 0.8249], ["O", "1a", 0.9714, 0.1981, 0.5498], ["O", "1a", 0.9872, 0.4106, 0.7337]], "relaxed_in": "r²SCAN+U (U = 2.5 eV on Fe)", "before_relaxation": {"source": "a calculated one from the Materials Project", "space_group": "P1", "cell": {"a": 5.215, "b": 8.57, "c": 9.16, "alpha": 89.27, "beta": 87.54, "gamma": 72.87}, "sites": [["Mg", "1a", 0, 0, 0], ["Fe", "1a", 0.013, 0.6034, 0.8177], ["Fe", "1a", 0.5045, 0.6895, 0.3305], ["Fe", "1a", 0.5293, 0.2414, 0.8597], ["Fe", "1a", 0.9053, 0.0923, 0.379], ["P", "1a", 0.0639, 0.6944, 0.4905], ["P", "1a", 0.0726, 0.2211, 0.6994], ["P", "1a", 0.435, 0.6254, 0.9935], ["P", "1a", 0.462, 0.048, 0.1861], ["O", "1a", 0.0111, 0.7411, 0.655], ["O", "1a", 0.1185, 0.843, 0.4028], ["O", "1a", 0.1504, 0.0883, 0.1701], ["O", "1a", 0.1729, 0.7651, 0.9625], ["O", "1a", 0.334, 0.5609, 0.463], ["O", "1a", 0.3753, 0.4824, 0.9053], ["O", "1a", 0.3779, 0.1461, 0.7055], ["O", "1a", 0.4675, 0.5747, 0.1535], ["O", "1a", 0.5352, 0.1496, 0.3045], ["O", "1a", 0.5802, 0.8641, 0.2184], ["O", "1a", 0.5969, 0.0776, 0.0354], ["O", "1a", 0.6824, 0.6666, 0.9281], ["O", "1a", 0.826, 0.6457, 0.4346], ["O", "1a", 0.9377, 0.146, 0.8294], ["O", "1a", 0.9585, 0.1963, 0.5557], ["O", "1a", 0.994, 0.408, 0.7346]]}}, "notes_on_the_results": {"notes": ["DFT reaches this structure both by itself and after a learned potential has taken the relaxation's first steps. No distortion of lower symmetry was looked for, except any that an order of spins or orbitals brings, so the crystal may be unstable against one.", "Through its 4 O, Mg shares an edge with 1 Fe, and corners with 2 Fe and 4 P. Through its 4 to 5 O, each Fe shares edges with 0 to 1 Mg and 0 to 1 P, and corners with 0 to 1 Mg, 1 Fe (Fe–O–Fe 120 to 138°) and 3 to 4 P. Through its 4 O, each P shares an edge with 0 to 1 Fe, and corners with 0 to 2 Mg and 3 to 4 Fe.", "No other structure of this formula was found to lie lower.", "Occupations of the d shells' natural orbitals, out of 1 for each spin, with U = 2.5 eV on Fe: Fe1, majority 1.00 × 2, 0.99 × 3 and minority 0.22, 0.18, 0.16, 0.12, 0.11; Fe2, majority 1.00 × 2, 0.99 × 3 and minority 0.25, 0.17, 0.14, 0.11, 0.10; Fe3, majority 1.00 × 2, 0.99 × 3 and minority 0.98, 0.10, 0.08, 0.06, 0.04; Fe4, majority 1.00 × 2, 0.99 × 3 and minority 0.99, 0.10, 0.07, 0.04 × 2.", "The electrons with a U may settle in several states, and this is the lowest that a search found in this cell."]}, "run_times": {"relaxation_and_ground_state": ["The learned potential PET-OMat, first guess at the structure, which DFT may not use (25 atoms): 12 s on 4 vCPUs (Intel Xeon).", "r²SCAN+U single point, 51 runs (spin-polarised): from 10 s (25 atoms, 20 k-points, light settings) to 1.9 min (25 atoms, 128 k-points) on 16 vCPUs, summing to 23 min.", "r²SCAN+U single point (25 atoms, 20 k-points, light settings): 22 s on 4 vCPUs (Intel Xeon).", "r²SCAN+U search for the lowest filling of the orbitals, 2 runs (25 atoms, 6 k-points, spin-polarised, light settings): 3.6 to 3.8 min each on 4 vCPUs (Intel Xeon).", "r²SCAN+U search for the lowest filling of the orbitals (50 atoms, 6 k-points, spin-polarised, light settings): 51 s on 16 vCPUs (Intel Xeon).", "r²SCAN+U relaxation, 5 runs (spin-polarised): from 34 s (25 atoms, 20 k-points, 7 steps) to 3.2 min (50 atoms, 18 k-points, 9 steps) on 16 vCPUs, summing to 7.4 min.", "r²SCAN+U single point with band energies, 2 runs (50 atoms, 64 k-points, spin-polarised): 3.4 min (bands at 69 k-points) and 3.8 min (bands at 44 k-points) on 16 vCPUs (Intel Xeon).", "Together these used 11 vCPU-hours."]}}